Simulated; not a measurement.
{"formula": "MgRhIr2", "space_group": "Imma", "property": "Bader charges", "method": {"name": "r²SCAN, with Bader's analysis of the density", "program": "our DFT code", "known_error": "In our tests on over 100 crystals, our DFT code's and VASP's mean charges of an element differed by 0.01 e in the median, and by about 0.3 e at most, in perchlorates, where our DFT code's match a calculation with all the electrons."}, "notes": ["Sites are numbered by element in the order of the structure's list, and are given only where an element's atoms differ by 0.05 e or more.", "A Bader charge is not an oxidation state: in a salt it's usually smaller, and in an alloy it also counts how the atoms share the space.", "Our own script averages the atoms' charges, and gives any maximum of the density on a bond between two like atoms of a non-metal or metalloid to those atoms.", "Electrons between the atoms, as in an electride, count as an atom's unless the density has a maximum there.", "The values leave out spin–orbit coupling."], "values": {"mean_charges_e": {"Mg": 1.62, "Rh": -0.43, "Ir": -0.59}, "charges_of_unlike_sites_e": {"Ir1": -0.78, "Ir2": -0.41}, "mean_basin_volumes_Å3": {"Mg": 4.9, "Rh": 16.5, "Ir": 17.9}}, "structure": {"cell": {"a": 5.482, "b": 7.641, "c": 5.465}, "sites": [["Mg", "4c", 0.25, 0.25, 0.25], ["Rh", "4a", 0, 0, 0], ["Ir", "4b", 0, 0, 0.5], ["Ir", "4d", 0.25, 0.25, 0.75]], "relaxed_in": "r²SCAN", "starting_structure": "a calculated one from the Alexandria database"}, "ground_state": {"method": "r²SCAN", "program": "our DFT code", "energy_above_hull_meV_per_atom": 50, "magnetic_order": "none"}, "notes_on_the_results": {"notes": ["The remaining notes are on the crystal's structure and ground state.", "The crystal lies 50 meV per atom above another structure of this formula, one from OQMD in space group Imm2."]}, "run_times": {"this_property": ["Our DFT code, r²SCAN single point with Bader charges (8 atoms, 9×9×9 k-mesh): 50 s on 4 vCPUs (Intel Xeon)."]}}